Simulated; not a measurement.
{"formula": "SrCa2V2O8", "space_group": "R-3m", "property": "elastic stiffness", "method": {"name": "r²SCAN, from the stresses under strains of about 1% with the atoms relaxed, at 0 K", "program": "dft", "known_error": "In our tests of r²SCAN on semiconductors and insulators without moments, the bulk modulus was typically 6% from the measured one (167 crystals), and the shear modulus 4%, mostly too high (57)."}, "notes": ["The constants are the independent ones, in Voigt's notation, with x along a and y in the plane of a and b.", "The remaining notes are on the crystal's structure and ground state.", "In our tests on thirteen oxides of pentavalent V, the gap in r²SCAN was from 13% narrower than the measured one to 30% wider, and more often wider."], "structure": {"cell": {"a": 5.526, "c": 19.248}, "sites": [["Sr", "3a", 0, 0, 0], ["Ca", "6c", 0, 0, 0.1989], ["V", "6c", 0, 0, 0.4066], ["O", "6c", 0, 0, 0.3181], ["O", "18h", 0.1658, 0.8342, 0.1039]], "relaxed_in": "r²SCAN", "starting_structure": "a calculated one from the Open Quantum Materials Database"}, "values": {"bulk_modulus_GPa": null, "shear_modulus_GPa": null, "young_modulus_GPa": null, "poisson_ratio": null, "elastically_stable": false, "elastic_constants_GPa": {"C11": 127, "C12": 62.1, "C13": 77.8, "C33": 244, "C44": -4.8, "C14": 10.6}, "density_g_per_cm3": 3.89}, "ground_state": {"method": "r²SCAN", "program": "dft", "energy_above_hull_meV_per_atom": 1, "magnetic_order": "none"}, "notes_on_the_results": {"notes": ["The crystal is mechanically unstable, and has no moduli: a strain in the proportions ε₁ = −0.1, ε₂ = 0.1, ε₄ = 1 lowers its energy."]}, "run_times": {"this_property": ["r²SCAN relaxation in a fixed cell for the elastic constants, 4 runs (13 atoms, 128 k-points): from 12 s (5 steps) to 15 s (6 steps) on 16 vCPUs (AMD EPYC), summing to 55 s.", "r²SCAN relaxation in a fixed cell for the elastic constants (13 atoms, 128 k-points, 4 steps): 22 s on 4 vCPUs (AMD EPYC).", "Together these used 16 vCPU-minutes."]}}